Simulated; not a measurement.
{"formula": "CuWO4", "space_group": "P2/c", "property": "dielectric response", "method": {"name": "PBEsol+U (U = 7 eV on Cu and 6.2 eV on W) perturbation theory, at 0 K, in its magnetic order", "program": "dft", "known_error": "In our tests of PBEsol on magnetic insulators, nearly all with a U, the electronic permittivity was typically 17% above the measured one (17 crystals, whose mean errors ran from 5 to 40%), and the static one typically 15% off, mostly too high, and at worst by about 43% (19, many measured at room temperature)."}, "notes": ["The indices and the reflectance, at normal incidence, hold well below the gap and above the vibrations, and the polarisability is by Clausius and Mossotti's relation. A single permittivity is a mean over directions, and the single index and the reflectance follow from the mean electronic permittivity. The principal indices are listed lowest first, and the birefringence is their spread.", "Tensors have x along a and y in the plane of a and b, and a Born tensor is that of the atom at its site's listed position, with a row for each direction of the field. An element's sites are numbered in the structure's order.", "The listed frequencies are harmonic, at Γ and transverse, with each degenerate set given once. Stability away from Γ wasn't calculated.", "The values leave out spin–orbit coupling.", "The remaining notes are on the crystal's structure and ground state.", "r²SCAN can choose the wrong magnetic order, or give one to a crystal that really has none."], "caution": "The crystal's structure or ground state is in some doubt; see the notes after the results.", "structure": {"cell": {"a": 4.681, "b": 5.512, "c": 5.071, "beta": 95.15}, "sites": [["Cu", "2e", 0, 0.1639, 0.25], ["W", "2f", 0.5, 0.6854, 0.25], ["O", "4g", 0.2492, 0.1091, 0.8701], ["O", "4g", 0.2802, 0.3923, 0.4213]], "relaxed_in": "r²SCAN", "starting_structure": "a calculated one from the Materials Project"}, "values": {"static_permittivity": 16.9, "electronic_permittivity": 6.14, "ionic_permittivity": 10.8, "refractive_index": 2.48, "principal_refractive_indices": [2.362, 2.509, 2.558], "birefringence": 0.197, "reflectance_below_the_gap": 0.181, "electronic_polarisability_Å3_per_formula_unit": 9.85, "static_permittivity_tensor": [[18.4, 0, -4.5], [0, 13.3, 0], [-4.5, 0, 19.1]], "electronic_permittivity_tensor": [[6.41, 0, 0.33], [0, 6.3, 0], [0.33, 0, 5.71]], "born_charges_e": [{"site": "Cu", "mean": 2.72, "tensor": [[3.34, 0, 0.36], [0, 2.7, 0], [0.24, 0, 2.13]]}, {"site": "W", "mean": 6.64, "tensor": [[5.96, 0, -0.59], [0, 6.68, 0], [-0.16, 0, 7.29]]}, {"site": "O1", "mean": -2.21, "tensor": [[-2.69, -1.58, 0.76], [-1.55, -2.48, 0.51], [0.76, 0.42, -1.45]]}, {"site": "O2", "mean": -2.48, "tensor": [[-1.96, -0.59, -0.64], [-0.69, -2.21, 0.65], [-0.79, 0.73, -3.26]]}], "infrared_active_frequencies_cm-1": [118, 167, 228, 240, 258, 293, 326, 347, 417, 446, 497, 511, 667, 755, 874], "permittivity_that_each_adds": [2.19, 0.3, 1.27, 0.02, 0.66, 1.49, 0.85, 0.29, 0.07, 0.59, 0.69, 1.27, 0.26, 0.68, 0.16], "other_optical_frequencies_cm-1": [102, 127, 131, 169, 186, 227, 234, 298, 304, 336, 380, 418, 512, 551, 636, 679, 763, 907], "highest_polar_longitudinal_frequency_cm-1": 924}, "measured": ["Measured on CuWO4 (P-1): electronic permittivity 4.5 (along c, fit to index dispersion from interference fringes).", "Measured on CuWO4 (P-1): highest zone-centre phonon 905.9 cm⁻¹ (single crystal, Raman scattering).", "Measured on CuWO4 (P-1): highest zone-centre phonon 906 cm⁻¹ (single crystal, Raman scattering)."], "ground_state": {"method": "r²SCAN", "program": "dft", "energy_above_hull_meV_per_atom": 16, "magnetic_order": "antiferromagnetic"}, "notes_on_the_results": {"notes": ["Perturbation theory here doesn't take r²SCAN with spin, so the crystal was relaxed again in PBEsol+U, with a U of 7 eV on Cu and 6.2 eV on W. These results are for that crystal, and the structure that is given is the one from which it began. The new cell is 0.3% larger, and its gap on the k-mesh is 1.83 eV.", "Of the 10.8 that the ions add to the mean permittivity, 2.19 comes from the vibration at 118 cm⁻¹ (kinetic energy 78% Cu and 15% W), 1.49 from that at 293 cm⁻¹ (54% O, 29% Cu and 17% W) and 1.27 from that at 511 cm⁻¹ (90% O). The polar vibrations' mean frequency, weighted by what each adds and taken over inverse squares, is 211 cm⁻¹.", "The lowest optical vibration's kinetic energy is 84% W and 13% O, and the highest one's 97% O.", "The structure's symmetry forbids piezoelectricity.", "The remaining notes are on the crystal's structure and ground state.", "Another structure of this formula, a measured one (COD 2101692) in space group P-1, lies 11 meV per atom below the crystal.", "Without a U, the gap in r²SCAN of a compound with moments on an open d shell can be several times too narrow."]}, "run_times": {"this_property": ["PBEsol+U single point, 4 runs (24 atoms, spin-polarised): from 8 s (20 k-points, light settings) to 35 s (36 k-points) on 4 vCPUs (AMD EPYC), summing to 82 s.", "PBEsol+U single point (24 atoms, 144 k-points, spin-polarised): 44 s on 16 vCPUs (AMD EPYC).", "PBEsol+U search for the lowest filling of the orbitals, 2 runs (24 atoms, 12 k-points, spin-polarised, light settings): 6 to 54 s each on 4 vCPUs (AMD EPYC).", "PBEsol+U relaxation (24 atoms, 36 k-points, spin-polarised, 8 steps): 77 s on 16 vCPUs (AMD EPYC).", "PBEsol+U single point with band energies, 3 runs (24 atoms, 144 k-points, spin-polarised): from 24 s (bands at 64 k-points) to 84 s (bands at 109 k-points) on 16 vCPUs, summing to 2.4 min.", "PBEsol+U DFPT Γ-point phonons, permittivity and Born charges with their ground state (24 atoms, 60 k-points, 320-point k-mesh for the field's response in a reduced basis, spin-polarised): 25 min on 16 vCPUs (AMD EPYC).", "Together these used 7.9 vCPU-hours."]}}